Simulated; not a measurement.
{"formula": "ZnGeO3", "space_group": "R3c", "property": "point defect", "of": {"defect": "Ge vacancy"}, "method": {"name": "r²SCAN supercell at one k-point, searched from several starting structures in PBEsol, corrected for its size, and set against HSE06's band edges", "program": "VASP 6.6.1, with our DFT code for the band edges and the permittivity, and pydefect 0.10.1 for the correction"}, "notes": ["Charges from +4 to −4 were calculated, in a supercell of 80 atoms whose images lie 10.0 Å apart. There, at one mean-value k-point, away from Γ, VASP relaxed 56 defect structures with PBEsol, and then, with r²SCAN, the best at each charge that the defect held. A relaxation stops, often at its first step in the second functional, once it is predicted to gain under 4 meV more in the first or 8 meV in the second, and that gain is counted. One that runs out of steps may have up to 50 meV left. The size correction (after Kumagai and Oba) uses a static permittivity of 14 to 26 by axis.", "At a charge of −2 or above, the vacancy's holes can bond the anions around it in many ways. So further starting structures brought those anions together, or moved one towards the empty site. The most promising new structures, if any, were also relaxed in r²SCAN, and count where it finds them clearly lower. A still lower one isn't ruled out.", "Each charge's spin was chosen at a k-point that splits degenerate levels, and in PBEsol unless another came close there, so a higher one may be the true one. Only the nearest neighbours are listed, so longer bonds may be left out.", "The remaining notes are on the crystal's structure and ground state.", "The gap of an oxide of Zn, Cd, In or tetravalent Sn in r²SCAN is often half the real one."], "caution": "Some of these results are doubtful; see the notes after them.", "structure": {"cell": {"a": 5.016, "c": 13.051}, "sites": [["Zn", "6a", 0, 0, 0], ["Ge", "6a", 0, 0, 0.2238], ["O", "18b", 0.0542, 0.345, 0.2967]], "relaxed_in": "r²SCAN", "starting_structure": "a calculated one from the Open Quantum Materials Database"}, "values": {"stable_charges": null, "transition_levels": null, "formation_energy_with_fermi_level_at_valence_band_top_eV": null, "formation_energy_with_fermi_level_in_mid_gap_eV": null}, "ground_state": {"method": "r²SCAN", "program": "our DFT code", "energy_above_hull_meV_per_atom": 81, "magnetic_order": "none"}, "notes_on_the_results": {"notes": ["The band edges are HSE06's, by our DFT code, 3.7 eV apart. Aligned by the mean electrostatic potential, HSE06's valence-band top lies 0.96 eV below r²SCAN's, and its conduction-band bottom 0.30 eV above r²SCAN's, whose gap is 2.42 eV with the supercell's settings. Unless it is said below, a deep level stays put while those edges move, so its depth changes by that edge's shift.", "The defect's levels aren't settled, since at a charge of 0 a run didn't finish or didn't settle.", "The study goes on without counting those runs of the defect, so none of the numbers below is settled. That leaves no calculated state at a charge of 0, though one there may be stable. It may lie far lower, so any formation energy below may be far too high, and any charge beyond those that were calculated is a guess. As the Fermi level rises through the gap, the defect's charge goes from +4 to +3, then +2, then +1, then −2, then −3, then −4. (+4/+3) lies 0.32 eV above the valence-band top and 3.36 eV below the conduction-band bottom. (+3/+2) lies 0.72 eV above the valence-band top and 2.96 eV below the conduction-band bottom. (+2/+1) lies 0.97 eV above the valence-band top and 2.70 eV below the conduction-band bottom. (+1/−2) isn't settled: at a charge of 0, a state that holds its hole may be missing. The charge of +1 may not be stable at all, since the state at a charge of 0 may lie lower. (−2/−3) lies 1.89 eV above the valence-band top and 1.79 eV below the conduction-band bottom. (−3/−4) lies 2.15 eV above the valence-band top and 1.52 eV below the conduction-band bottom.", "At a charge of −4, its 6 nearest O (at first 1.87 to 1.95 Å away) move about 0.15 Å outwards. At a charge of −3, with one unpaired electron and 57% of the atoms' spin on five O and one Zn, its 6 nearest O (at first 1.87 to 1.95 Å away) move about 0.15 Å outwards. At a charge of −2, with two unpaired electrons and 52% of the atoms' spin on five O, its 6 nearest O (at first 1.87 to 1.95 Å away) move about 0.15 Å outwards. At a charge of +1, with one unpaired electron and 48% of the atoms' spin on two O and one Zn, one O atom nearby moves 1.7 Å, and then has 2 O at 1.45 Å. At a charge of +2, one O atom nearby moves 1.9 Å, into the empty site, and then has 2 O at 1.42 Å, while one other O atom moves 1.2 Å, and 4 atoms have between them formed 3 O–O bonds of 1.42 to 1.50 Å.", "Formation energy, not settled: 6.46 eV with the Fermi level in mid-gap (3.16 eV at the valence-band top and −0.53 eV at the conduction-band bottom), under the conditions of growth that favour the defect most, with a chemical potential, counted from the element at 0 K, of −3.25 eV for Ge, in equilibrium with O₂ gas at 1000 K and 1 bar and solid GeO₂ from the Materials Project. Under the conditions that favour it least, it costs 3.25 eV more. Where the energy is below zero, the defect would form until it had moved the Fermi level. These energies put the crystal 81 meV per atom above its competing phases of other formulas, so it is taken as level with them, which narrows the chemical potentials' range or fixes them.", "At a charge of −3 the defect can capture a hole from the valence-band top, which frees 1.89 eV. Its luminescence isn't settled, since its levels aren't, so these numbers are only for information. The atoms then move, by 1.3 amu^½ Å in mass-weighted distance, and give 0.41 eV to phonons, so the emission peaks at 1.47 eV. Of that relaxation, 0.31 eV is the correction for the cell's size, mostly for the ions' polarisation beyond it. The motion and its forces are only those within the cell. By the forces that set off that motion, the phonons' mean energy is 57 meV, and so the Huang–Rhys factor is 7.2. That makes the band 0.36 eV wide at half its height in the cold, and 0.40 eV at 300 K. The two states' parabolas cross 1.3 eV up, which is the classical barrier to capture without light. Any error in HSE06's gap passes into these energies.", "These further numbers aren't settled. By r²SCAN's own states, at +4, +3, +2, +1, −1, −2, −3 and −4, (+1/−2) lies 1.65 eV above the valence-band top.", "The remaining notes are on the crystal's structure and ground state.", "Another structure of this formula, one from the Materials Project in space group R-3, lies 65 meV per atom below the crystal."], "on_the_method": {"known_error": "This sort of defect wasn't checked systematically, but donors' levels deeper than 0.1 eV were 0.4 eV from measured ones on average, and anion vacancies' 0.6 eV; formation energies were 0.5 eV off for Schottky and Frenkel pairs, nearly all in halides, and a like calculation of neutral oxygen vacancies was 0.8 eV off."}}, "run_times": {"this_property": ["Our DFT code, r²SCAN single point (10 atoms, 98 k-points): 5 s on 4 vCPUs (Intel Xeon 6975P-C).", "Our DFT code, HSE06 single point (10 atoms, 98 k-points): 15 s on 16 vCPUs (AMD EPYC).", "Our DFT code, r²SCAN single point with band energies (10 atoms, 6×6×6 k-mesh, bands at 4 k-points): 7 s on 4 vCPUs (AMD EPYC).", "Our DFT code, r²SCAN DFPT Γ-point phonons, permittivity and Born charges with their ground state (10 atoms, 162 k-points, further k-points of its own for the field's response): 2.2 min on 4 vCPUs (AMD EPYC 7R43).", "pydefect, finite-size charge corrections, 62 runs: 2 to 3 s each on 4 vCPUs, summing to 2.2 min.", "Its runs, timed or not, include those on the perfect crystal, and any on an element, but not those behind its hull of competing phases."]}}